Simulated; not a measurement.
{"formula": "Sr2NiRhZn6", "space_group": "Fm-3m", "property": "orbital make-up of the electronic states", "method": {"name": "r²SCAN, with Löwdin's projections of the states", "program": "our DFT code", "known_error": "In our tests on 61 crystals, our DFT code and VASP agreed within 0.05 eV on a centre and 1 point on a share nine times in ten, but another choice of orbitals often changes a share by 10 to 60% of itself, and typically moves a centre by 0.1 eV, or by 0.3 for an early metal's d and 0.7 for a metal's p."}, "notes": ["Our DFT code projects the states on free atoms' orbitals, made orthogonal by Löwdin's method, and our own script averages over energy, so counts and shares are approximate.", "A shell's centre is the mean energy of the middle 80% of its filled states, over all its element's atoms, and its marks are the means around their 10% and 90% points. Its count includes its share of the bonds, so a formally empty shell has one too.", "In our tests against measurement (in arXiv:1505.05245 and arXiv:2007.11150), r²SCAN put the d states of Zn and Cd 1.6 to 3.2 eV too high.", "Energies are from the Fermi level, and states are counted down to −12 eV, or −17 for Zn 3d. A shell may have gaps between its marks, so its centre is a mean and needn't be a level. Weight in a distant band can pull a mark far out, and the centre too.", "Densities of states are of both spins, and are converged to about 5%, except beside narrow peaks and in dips. Those at the Fermi level are averaged over about 0.1 eV, so beside a steep edge they take in its tail.", "The empty d shell of Sr is projected on for the shares, and not for the counts.", "The d shell of Sr is wide enough to take in part of the neighbours' states, so its weight at the Fermi level can be too high."], "caution": "Some of these results are doubtful; see the notes after them.", "structure": {"cell": {"a": 9.405}, "sites": [["Sr", "8c", 0.25, 0.25, 0.25], ["Ni", "4a", 0, 0, 0], ["Rh", "4b", 0.5, 0.5, 0.5], ["Zn", "24e", 0.2437, 0, 0]], "relaxed_in": "r²SCAN", "starting_structure": "a calculated one from the Alexandria database"}, "values": {"filled_shells": {"Ni 3d": {"electrons_per_atom": 9.1, "centre_eV": -2.1, "lower_mark_eV": -3.2, "upper_mark_eV": -1.5}, "Rh 4d": {"electrons_per_atom": 8.9, "centre_eV": -2.57, "lower_mark_eV": -4.6, "upper_mark_eV": -1.7}, "Zn 3d": {"electrons_per_atom": 10.0, "centre_eV": -7.15, "lower_mark_eV": -7.4, "upper_mark_eV": -6.9}}, "states_at_the_fermi_level_per_eV_per_atom": 0.3, "mean_states_per_eV_per_atom_in_ranges_from_the_fermi_level": {"−1.5 to 0 eV": 0.34, "−0.3 to 0 eV": 0.38, "0 to 0.3 eV": 0.29, "0 to 1.5 eV": 0.43}, "shares_at_the_fermi_level_percent": {"Sr 4d": 37, "Ni 3d": 10, "Rh 4d": 9, "Zn 3d": 1, "the rest": 44}, "states_at_the_fermi_level_per_eV_per_atom_of_its_element": {"Sr 4d": 0.55, "Ni 3d": 0.3, "Rh 4d": 0.26, "Zn 3d": 0.005}}, "ground_state": {"method": "r²SCAN", "program": "our DFT code", "energy_above_hull_meV_per_atom": 46, "magnetic_order": "none"}, "notes_on_the_results": {"notes": ["Within 1.5 eV of the Fermi level the density of states, per eV and atom and averaged over about 0.1 eV, is highest (0.70) at +0.85 eV. It stays above half of that from +0.43 to +1.13 eV. Within 1.5 eV of the Fermi level it is lowest (0.24) at −1.45 eV.", "The rest of the states lies in shells that aren't named, such as most elements' outer s, or in no orbital, as between the atoms. At the Fermi level it is so large that the named shells are a poor description. Most metals' empty p shells aren't projected on, so their neighbours' counts and shares take in part of that weight."]}, "run_times": {"this_property": ["Our DFT code, r²SCAN single point with density of states, 2 runs (10 atoms, 7×7×7 k-mesh, 12×12×12 k-mesh for the density of states): 31 to 32 s each on 4 vCPUs (AMD EPYC).", "Of these, the runs added for the analysis of the shells (methods run: r²SCAN) used 2.1 vCPU-minutes.", "Of these, the runs added for the analysis of the Fermi level (methods run: r²SCAN) used 2.1 vCPU-minutes.", "A calculation may also rest on runs that weren't added for it."]}}